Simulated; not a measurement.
{"formula": "Sr10CuRu4O20", "space_group": "I4/m", "property": "relaxed structure and formation energy", "method": {"name": "r²SCAN", "program": "dft", "known_error": "On oxides and halides in our tests, it missed measured formation enthalpies by 0.07 eV per atom and volumes by 1% on average. Its competing phases and elements may have used any of our builds. Put on one zero, their energies agreed within 0.13 meV per atom in nine of ten, but about one magnetic run in fifty ended in another state."}, "notes": ["A learned potential took the relaxation's first steps, and DFT finished it. No distortion of lower symmetry was looked for, except any that an order of spins or orbitals brings, so the crystal may be unstable against one.", "The hull is built from a list of measured and predicted phases of these elements, in the same method. Most of those were relaxed by a learned potential and then loosely by DFT, which in a few left the potential's cell as it was.", "In our tests the cohesive energies of 22 transition metals missed by 0.4 eV per atom on average, and a compound carries its elements' errors in proportion.", "A label such as Sr1 counts that element's sites, in the structure's order.", "The formation energy is relative to fcc Sr (ferromagnetic in r²SCAN, unlike the real metal; the moments lower that metal by about 8 meV per Sr atom), fcc Cu, hcp Ru and O₂ molecules.", "Our list of phases has no other structure of this formula, so none was compared.", "The relaxed crystal is itself among the listed phases, one from the Materials Project.", "r²SCAN binds monovalent Cu in oxides too weakly against divalent Cu and the metal, by about 0.1 eV for each Cu atom in our test against measurement. So it makes Cu₂O unstable against CuO and Cu, though the real one is stable.", "The calculation leaves out spin–orbit coupling, which is strong on Ru, and can change or remove the moments, and with them the order and any gap.", "r²SCAN can choose the wrong magnetic order, or give one to a crystal that really has none."], "caution": "Some of these results are doubtful; see the notes after them.", "values": {"formation_energy_eV_per_atom": -2.337, "energy_above_hull_meV_per_atom": 0, "cohesive_energy_eV_per_atom": 5.3, "band_gap_eV": 0.37, "density_g_per_cm3": 5.75, "volume_Å3_per_atom": 13.72, "magnetic_order": "ferrimagnetic", "kind_of_order_is_decided_in_this_method": false, "net_moment_μB_per_formula_unit": 1.0, "dimensions_of_bonding": 3, "is_polar": false, "nearest_neighbours_Å": {"Ru–O": 1.87, "Cu–O": 2.02, "Sr–O": 2.43}, "neighbours": {"Sr1 and Sr2": "9 O at 2.43 to 2.84 Å", "Cu": "6 O (2 at 2.02 and 4 at 2.04 Å) [CuO₆ octahedron]", "Ru": "6 O at 1.87 to 2.04 Å [RuO₆ octahedron]", "O1 and O4": "2 Ru at 1.94 to 1.96 Å (180° apart) and 4 Sr at 2.70 to 2.71 Å", "O2": "1 Cu at 2.02 Å and 5 Sr (1 at 2.43 and 4 at 2.70 Å)", "O3": "1 Ru at 1.87 Å, 1 Cu at 2.04 Å (Ru–O–Cu 179°) and 4 Sr (2 at 2.63 and 2 at 2.66 Å)", "O5": "1 Ru at 2.04 Å and 5 Sr (1 at 2.44 and 4 at 2.74 to 2.84 Å)"}, "shortest_distances_of_other_pairs_Å": {"Sr–Cu": 3.26, "Sr–Ru": 3.31, "Sr–Sr": 3.66, "Ru–Ru": 3.89, "Cu–Ru": 3.91}, "lowest_mixture_of_other_formulas": [{"formula": "Sr6CuRu2O12", "space_group": "C2/m", "share_of_atoms": 0.6, "formation_energy_eV_per_atom": -2.324, "structure_is_by_analogy": true}, {"formula": "Sr2RuO4", "space_group": "Cmce", "share_of_atoms": 0.4, "formation_energy_eV_per_atom": -2.356, "structure_is_by_analogy": true}], "energy_above_that_mixture_meV_per_atom": 0}, "structure": {"cell": {"a": 8.726, "c": 12.615}, "sites": [["Sr", "4e", 0, 0, 0.3523], ["Sr", "16i", 0.0975, 0.2933, 0.1451], ["Cu", "2a", 0, 0, 0], ["Ru", "8h", 0.1998, 0.5993, 0], ["O", "4c", 0, 0.5, 0], ["O", "4e", 0, 0, 0.16], ["O", "8h", 0.1024, 0.7899, 0], ["O", "8h", 0.3005, 0.3987, 0], ["O", "16i", 0.0998, 0.297, 0.3387]], "relaxed_in": "r²SCAN", "before_relaxation": {"source": "a calculated one from the Materials Project", "space_group": "I4/m", "cell": {"a": 8.707, "c": 12.816}, "sites": [["Sr", "4e", 0, 0, 0.3511], ["Sr", "16i", 0.097, 0.2924, 0.1459], ["Cu", "2a", 0, 0, 0], ["Ru", "8h", 0.1998, 0.5961, 0], ["O", "4c", 0, 0.5, 0], ["O", "4e", 0, 0, 0.1623], ["O", "8h", 0.1037, 0.7924, 0], ["O", "8h", 0.3047, 0.3959, 0], ["O", "16i", 0.0995, 0.2996, 0.3378]]}}, "notes_on_the_results": {"notes": ["Through its 9 O, Sr1 shares faces with 5 Sr and 4 Ru, edges with 4 Sr, and corners with 8 Sr and 1 Cu. Through its 9 O, Sr2 shares faces with 5 Sr, 1 Cu and 3 Ru, edges with 4 Sr, and corners with 8 Sr and 1 Ru. Through its 6 O, Cu shares faces with 8 Sr, and corners with 2 Sr and 4 Ru. Through its 6 O, Ru shares faces with 8 Sr, and corners with 2 Sr, 1 Cu and 3 Ru (Ru–O–Ru 180°).", "The magnetic order is undecided, since the runs disagree on how the lowest states rank.", "In its magnetic order, a distortion strains the crystal by up to 0.3% and shifts atoms by up to 0.02 Å, which is averaged out in the structure that is given. Before that averaging, Cu has 6 O (4 at 2.02 and 2 at 2.06 Å).", "Whether the band gap is direct is left open, since the calculated cell is nearly 5 copies of a smaller one, whose bands it folds together.", "Without a U, the gap in r²SCAN of a compound with moments on an open d shell can be several times too narrow."]}, "run_times": {"relaxation_and_ground_state": ["The learned potential PET-MAD, first guess at the structure, which DFT may not use (35 atoms): 17 s on 4 vCPUs (AMD EPYC).", "r²SCAN single point, 23 runs: from 11 s (35 atoms, 4×4×4 k-mesh, light settings) to 1.9 min (35 atoms, 4×4×4 k-mesh, spin-polarised, light settings) on 16 vCPUs, summing to 18 min.", "r²SCAN relaxation, 8 runs (spin-polarised): from 26 s (35 atoms, 75 k-points, 6 steps) to 3.8 min (35 atoms, 72 k-points, 14 steps) on 16 vCPUs, summing to 17 min.", "r²SCAN single point with band energies, 3 runs (35 atoms, 72 k-points, spin-polarised): from 73 s (bands at 71 k-points) to 89 s (bands at 15 k-points) on 16 vCPUs (Intel Xeon), summing to 4.0 min.", "Together these used 10 vCPU-hours."]}}